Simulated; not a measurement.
{"formula": "KCaTiCl6", "space_group": "C2/c", "property": "effective masses", "method": {"name": "r²SCAN+U+rVV10 without spin–orbit coupling or phonons, as the bare bands' conductivity masses, averaged over each edge's carriers at 300 K", "program": "The DFT code and BoltzTraP2 26.3.1"}, "notes": ["A carrier's mass is the harmonic mean over directions.", "The distance to the next band is the least at one k-point, among the states within 0.1 eV of the edge.", "A density-of-states mass is that of one band with both spins which would hold as many carriers.", "The moments are held in their order, which a real crystal may have lost at 300 K. Another order, even of nearly the same energy, can halve or double a heavy mass.", "Values are capped at 50 mₑ. A heavier mass is only rough, and the interpolation's noise can make it far too light.", "These masses can depend strongly on the U, and with the same U two codes differed by a quarter in one of our tests. Real carriers in such a crystal may hop as small polarons, which are left out.", "Coordinates of k are in the reciprocal axes of the conventional cell.", "The remaining notes are on the crystal's structure and ground state.", "The crystal's structure is within 0.1 Å of space group P-31c.", "In our tests on five chlorides and bromides, the gap in r²SCAN with a U was up to 1.5 eV too narrow.", "r²SCAN+U+rVV10 can choose the wrong magnetic order, or give one to a crystal that really has none.", "A U can give moments to a compound with one d electron that really has none, as it does the metal SrVO₃, and VO₂, whose ions really pair.", "With a U, an order of the d orbitals can distort a crystal far more than it really does."], "caution": "Some of these results are doubtful; see the notes after them.", "structure": {"cell": {"a": 6.793, "b": 11.656, "c": 12.925, "beta": 90.34}, "sites": [["K", "4a", 0, 0, 0], ["Ca", "4e", 0, 0.3326, 0.25], ["Ti", "4e", 0, 0.6679, 0.25], ["Cl", "8f", 0.1324, 0.4844, 0.8608], ["Cl", "8f", 0.1623, 0.193, 0.8614], ["Cl", "8f", 0.2064, 0.1754, 0.3604]], "relaxed_in": "r²SCAN+U+rVV10 (U = 1.4 eV on Ti)", "starting_structure": "a calculated one from the Alexandria database"}, "values": {"electron_mass_mₑ": 27, "electron_masses_by_direction_mₑ": {"normal to the bc plane": 14, "along b": 32, "along c": "over 50"}, "electron_density_of_states_mass_mₑ": 9.6, "effective_density_of_conduction_states_at_300_K_per_cm3": 7.4e+20, "conduction_bottom_at": "zone-boundary point k = (0, 1, 0)", "distance_to_the_next_conduction_band_of_its_spin_eV": 0.0, "distance_to_the_conduction_bottom_of_the_other_spin_eV": 0.64, "hole_mass_mₑ": 17, "hole_masses_by_direction_mₑ": {"at 4° from a": 7.5, "at 4° from the normal to the ab plane": 39, "along b": 46}, "hole_density_of_states_mass_mₑ": 6.5, "effective_density_of_valence_states_at_300_K_per_cm3": 4.2e+20, "valence_top_at": "zone-boundary point k = (0, 1, 0)", "distance_to_the_next_valence_band_of_its_spin_eV": 0.0, "distance_to_the_valence_top_of_the_other_spin_eV": 1.82}, "ground_state": {"method": "r²SCAN+U+rVV10", "program": "dft", "energy_above_hull_meV_per_atom": 14, "magnetic_order": "ferromagnetic", "kind_of_order_is_decided_in_this_method": false}, "notes_on_the_results": {"notes": ["Electrons, whose edge lies at the zone-boundary point k = (0, 1, 0): 14.4 mₑ normal to the bc plane, 32.5 along b and 81 along c, with a harmonic mean of 26.6. Their density-of-states mass, that of one band with both spins which would hold as many carriers as all their valleys do, is 9.59 mₑ. At the edge's own wavevector, the next band of its spin lies 0.01 eV higher. Among the states within 0.1 eV of the edge, that vertical distance falls to zero. The other spin's edge lies about 0.64 eV higher.", "A check of the slopes at some points suggests that the interpolation makes the electrons about 8% too heavy.", "The remaining notes are on the crystal's structure and ground state.", "The crystal's relaxation began in space group P-31c with 18 atoms in the primitive cell, and didn't keep that symmetry.", "The magnetic order is undecided, since the lowest states are too close to rank with confidence."], "on_the_method": {"known_error": "We have no test on magnets or on bands as narrow as its electrons' and holes', whose masses depend strongly on the functional and the U, and whose real carriers often hop as small polarons."}}, "run_times": {"this_property": ["r²SCAN+U+rVV10 single point with band energies, 4 runs (18 atoms, 75 k-points, spin-polarised): from 35 s (bands at 34 k-points) to 2.9 min (bands at 320 k-points) on 16 vCPUs (Intel Xeon), summing to 6.3 min.", "BoltzTraP2, band interpolation and Boltzmann transport (18 atoms, 6 bands, 53 irreducible k-points): 3 s on 4 vCPUs (Intel Xeon).", "Together these used 1.7 vCPU-hours."]}}